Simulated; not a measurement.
{"formula": "MgSnSiO5", "space_group": "C2/c", "property": "spin–orbit splittings at the band edges", "method": {"name": "r²SCAN with spin–orbit coupling", "program": "dft", "known_error": "In our tests on 11 semiconductors with no atom heavier than tellurium, r²SCAN's split-off energies were typically 5% under the measured ones (in Carrier and Wei, arXiv:cond-mat/0403409), while its gaps are usually too narrow, and its spin splittings have had only one test against measurement (Sakano et al., arXiv:1205.3005)."}, "notes": ["The bands, and so the gap, were made self-consistent with spin–orbit coupling, with no atom moved.", "The crystal has an inversion, which with time reversal keeps every level twofold, so no band's spins are split.", "The remaining notes are on the crystal's structure and ground state.", "The gap in r²SCAN is typically 20 to 30% too narrow, by our tests."], "values": {"r²SCAN_gap_without_the_coupling_eV": 3.74, "r²SCAN_gap_with_the_coupling_eV": 3.74, "valence_top_at": "Γ", "conduction_bottom_at": "Γ", "valence_spin_splitting_meV": 0, "valence_spin_splitting_coefficient_α_eV_Å": 0, "conduction_spin_splitting_meV": 0, "conduction_spin_splitting_coefficient_α_eV_Å": 0}, "structure": {"cell": {"a": 6.547, "b": 8.45, "c": 7.184, "beta": 113.54}, "sites": [["Mg", "4e", 0, 0.3377, 0.25], ["Sn", "4a", 0, 0, 0], ["Si", "4e", 0, 0.6755, 0.25], ["O", "4e", 0, 0.1038, 0.25], ["O", "8f", 0.1272, 0.2118, 0.6455], ["O", "8f", 0.1662, 0.4491, 0.9145]], "relaxed_in": "r²SCAN", "starting_structure": "a calculated one from the Alexandria database"}, "ground_state": {"method": "r²SCAN", "program": "dft", "energy_above_hull_meV_per_atom": 89, "magnetic_order": "none"}, "notes_on_the_results": {"notes": ["Without the coupling, neither edge is a threefold level that lies clear of the other bands, so no split-off energy is given."]}, "run_times": {"this_property": ["r²SCAN+SOC single point with band energies (16 atoms, 48 k-points, with a search for the band edges over many further k-points): 12 s on 16 vCPUs (AMD EPYC)."]}}